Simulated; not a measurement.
{"material": "amorphous Ti₀.₇Al₀.₃O₁.₈₅ on GaN", "family": "amorphous insulators on GaN and silicon carbide", "design": {"channel": "GaN", "host": "Ti", "guest": "Al", "share": 0.3, "nitrogen": 0}, "what": "one cell of amorphous Ti₀.₇Al₀.₃O₁.₈₅", "formula": "Al12Ti28O74", "method": "Quenched from the melt with the learned potential PET-MAD, which also gave the vibrations, and relaxed with its cell in r²SCAN (our DFT code). The gap with vibrations is from one snapshot, so its difference from the gap at rest is noisy. A gap is at Γ. It passes over one filled level for every 20 anions, and up to as many empty ones that are spread over fewer than ten atoms. The number of empty levels that are passed over is 1 in r²SCAN, 1 in HSE06, and in dielectric-dependent PBE0 1 at rest and 3 in the snapshot. So those four gaps may not all end on the same level. With 1 empty level passed over in each, and the same filled ones, the gaps would be 3.57, 4.79, 5.79 and 5.24 eV. Our DFT code is version 0.2.0, and VASP is version 6.6.1, in our patched build r10. PET-MAD gives forces in two ways, as the gradient of its energy and by a quicker direct prediction, which needn't agree with it. This cell was quenched with the gradient, and the glasses in the method's own check against measurements with the direct forces. The optical permittivity is from r²SCAN in VASP.", "check_against_measurements": {"summary": "Barriers for holes were compared with 18 photoemission values from three groups, mostly of simple oxides on GaN. A change of insulator within one group's values was 0.63 eV off, against 1.03 eV for predicting no change, but among the metal oxides alone it was hardly better than predicting no change. Barriers for electrons failed the same check (1.6 eV off, no better than no change), and oxynitrides, the interface's own dipole and the other properties are unchecked.", "properties": {"barrier for holes": {"bar": "missed, with an error in a change of 0.63 eV, where 0.5 was allowed and predicting no change gives 1.03", "least_change_taken_as_resolved": "0.65 eV"}}, "failed": {"barrier for electrons": "an error in a change of 1.63 eV, against a bar of 0.50 and 1.60 for predicting no change"}}, "known_limit": "Against 12 measured cases on GaN and SiC, ten of this method's conduction edges were within about 0.8 eV, as often high as low. MgO's was about 3 eV too low, and that of an oxide of Al and Ti 1.5 eV too high. So a change in the barrier for electrons between insulators was no better than predicting none.", "caveats": ["By our own rule, a cell is partly crystallised if its cations' strongest Bragg peak is over half a perfect crystal's. Glassy ones have 0.15 to 0.4 of it, and some lie between.", "The hybrid's gaps of these glasses can miss those of real films by about 2 eV either way. Silica's is 9.9 eV against a measured 8.9 (Afanas'ev and Stesmans, 2000), and MgO's barriers on GaN are 2.3 eV for holes and 0.1 for electrons, against a measured 1.2 and 2.8 (Supardan and colleagues, 2019)."], "quench_ps": 15.0, "partly_crystallised": false, "density_g_cm3": 2.941, "optical_permittivity_zz": 3.668, "gap_ev": {"r2scan": 3.573, "hse06": 4.793, "dielectric_dependent_pbe0": 5.787, "dielectric_dependent_pbe0_with_vibrations": 5.49}, "cations": {"Al": {"anions_around": 4.333, "median_bond_angstrom": 1.791}, "Ti": {"anions_around": 4.893, "median_bond_angstrom": 1.87}}, "largest_force_left_ev_angstrom": 0.051, "structure_from_learned_potential": {"lattice_angstrom": [[11.732, 0.0, 0.0], [0.0, 11.732, 0.0], [0.0, 0.0, 11.732]], "sites_fractional": [["O", 0.0483, 0.7075, 0.7781], ["O", 0.6228, 0.6426, 0.6837], ["O", 0.9946, 0.8919, 0.6647], ["Ti", 0.8928, 0.7681, 0.1964], ["Al", 0.1402, 0.2164, 0.6573], ["O", 0.1839, 0.882, 0.5163], ["O", 0.7588, 0.3947, 0.0422], ["Ti", 0.371, 0.4523, 0.2734], ["Ti", 0.607, 0.8157, 0.3349], ["O", 0.9917, 0.2333, 0.6168], ["Al", 0.1169, 0.0118, 0.4775], ["O", 0.3217, 0.7518, 0.0848], ["O", 0.748, 0.8357, 0.7545], ["Al", 0.7062, 0.6262, 0.8101], ["Ti", 0.3595, 0.0895, 0.5491], ["Al", 0.3606, 0.3583, 0.5565], ["Ti", 0.8863, 0.1271, 0.5692], ["O", 0.4566, 0.7777, 0.362], ["Ti", 0.1748, 0.6283, 0.0577], ["O", 0.9109, 0.388, 0.8815], ["O", 0.6606, 0.2358, 0.897], ["O", 0.4311, 0.4139, 0.9064], ["Ti", 0.7444, 0.3631, 0.8927], ["Ti", 0.5293, 0.0947, 0.2467], ["O", 0.0307, 0.5785, 0.985], ["O", 0.624, 0.3803, 0.5007], ["O", 0.8572, 0.6341, 0.8196], ["Al", 0.8752, 0.9167, 0.751], ["O", 0.6645, 0.8276, 0.4792], ["Ti", 0.1165, 0.805, 0.6465], ["O", 0.5801, 0.1873, 0.3579], ["O", 0.7644, 0.4167, 0.2947], ["O", 0.6451, 0.7063, 0.9226], ["O", 0.4294, 0.2293, 0.5242], ["O", 0.3862, 0.0356, 0.6856], ["Ti", 0.6414, 0.4652, 0.3739], ["Ti", 0.6334, 0.8623, 0.8558], ["O", 0.052, 0.0891, 0.9674], ["O", 0.1326, 0.3534, 0.9944], ["O", 0.658, 0.0253, 0.862], ["O", 0.3514, 0.5942, 0.2441], ["O", 0.3731, 0.7567, 0.5699], ["O", 0.6059, 0.1613, 0.651], ["Ti", 0.3878, 0.7629, 0.7183], ["O", 0.5918, 0.1151, 0.1115], ["O", 0.7462, 0.7942, 0.234], ["O", 0.2085, 0.3373, 0.5818], ["O", 0.649, 0.613, 0.4199], ["O", 0.0065, 0.7749, 0.3406], ["O", 0.4995, 0.8484, 0.7831], ["Ti", 0.1135, 0.3494, 0.1842], ["Ti", 0.9689, 0.7125, 0.9103], ["O", 0.2482, 0.8469, 0.7454], ["O", 0.9647, 0.3922, 0.1307], ["Ti", 0.246, 0.8629, 0.0109], ["O", 0.8373, 0.662, 0.5785], ["O", 0.1824, 0.1087, 0.7685], ["O", 0.3071, 0.3663, 0.1534], ["O", 0.0909, 0.5292, 0.4166], ["Al", 0.2833, 0.996, 0.7834], ["Ti", 0.2237, 0.0833, 0.2113], ["O", 0.9319, 0.8876, 0.8915], ["Al", 0.0036, 0.4301, 0.987], ["O", 0.9148, 0.6017, 0.2344], ["O", 0.8307, 0.0546, 0.7049], ["O", 0.1443, 0.1952, 0.1501], ["O", 0.1381, 0.5177, 0.1864], ["O", 0.2639, 0.5324, 0.9867], ["O", 0.976, 0.908, 0.1623], ["O", 0.972, 0.0388, 0.485], ["O", 0.076, 0.6753, 0.579], ["O", 0.3182, 0.4268, 0.4246], ["Ti", 0.4847, 0.4949, 0.787], ["Ti", 0.3066, 0.377, 0.9941], ["Ti", 0.9582, 0.6152, 0.667], ["Ti", 0.7013, 0.1522, 0.766], ["O", 0.1286, 0.7688, 0.9689], ["O", 0.8235, 0.0609, 0.0332], ["Al", 0.3878, 0.7379, 0.2272], ["Ti", 0.8121, 0.4767, 0.1636], ["O", 0.3143, 0.9666, 0.9251], ["Al", 0.3354, 0.8387, 0.447], ["O", 0.8033, 0.2783, 0.7445], ["Al", 0.1653, 0.4053, 0.45], ["O", 0.2623, 0.8093, 0.3109], ["O", 0.2925, 0.2276, 0.939], ["O", 0.6536, 0.4824, 0.8315], ["Al", 0.6757, 0.0426, 0.0144], ["Ti", 0.9501, 0.9857, 0.0192], ["O", 0.1423, 0.0146, 0.3294], ["Ti", 0.1459, 0.2007, 0.906], ["O", 0.196, 0.9498, 0.1312], ["O", 0.7115, 0.5907, 0.1299], ["O", 0.4346, 0.4258, 0.6635], ["O", 0.0902, 0.2922, 0.787], ["O", 0.1206, 0.3233, 0.3328], ["O", 0.4, 0.6248, 0.7873], ["O", 0.5371, 0.7434, 0.1718], ["Ti", 0.6911, 0.6915, 0.5517], ["O", 0.1134, 0.7223, 0.1788], ["O", 0.1984, 0.1185, 0.5464], ["O", 0.5209, 0.4347, 0.2827], ["Ti", 0.0572, 0.6136, 0.2961], ["Ti", 0.6641, 0.7345, 0.0872], ["Al", 0.9481, 0.3356, 0.7377], ["O", 0.6542, 0.8906, 0.0218], ["O", 0.868, 0.7413, 0.0488], ["O", 0.371, 0.1092, 0.2316], ["Ti", 0.1158, 0.8581, 0.2651], ["O", 0.9663, 0.4665, 0.6663], ["O", 0.3848, 0.9826, 0.4487], ["O", 0.7683, 0.185, 0.4934], ["O", 0.5849, 0.9575, 0.2901], ["Ti", 0.6168, 0.2263, 0.503]]}, "structure_after_r2scan": {"lattice_angstrom": [[11.572, 0.073, -0.095], [0.073, 11.901, 0.202], [-0.095, 0.202, 11.68]], "sites_fractional": [["O", 0.051, 0.7092, 0.7778], ["O", 0.6254, 0.6516, 0.681], ["O", 0.9933, 0.8924, 0.6585], ["Ti", 0.8925, 0.7623, 0.1946], ["Al", 0.1429, 0.214, 0.6597], ["O", 0.1806, 0.8836, 0.511], ["O", 0.7551, 0.3922, 0.0433], ["Ti", 0.3644, 0.457, 0.2756], ["Ti", 0.6071, 0.8139, 0.3307], ["O", 0.9939, 0.2404, 0.6145], ["Al", 0.1143, 0.0153, 0.4747], ["O", 0.3215, 0.7502, 0.0862], ["O", 0.7487, 0.8452, 0.7529], ["Al", 0.7051, 0.6282, 0.8105], ["Ti", 0.3607, 0.0906, 0.5458], ["Al", 0.367, 0.3568, 0.56], ["Ti", 0.887, 0.1378, 0.5682], ["O", 0.4575, 0.7763, 0.3659], ["Ti", 0.1791, 0.6275, 0.0666], ["O", 0.9114, 0.3906, 0.8815], ["O", 0.6589, 0.2393, 0.8922], ["O", 0.4308, 0.4084, 0.9135], ["Ti", 0.7447, 0.3631, 0.8936], ["Ti", 0.5278, 0.0933, 0.2409], ["O", 0.0331, 0.5794, 0.9881], ["O", 0.6135, 0.3828, 0.4929], ["O", 0.8578, 0.6361, 0.8189], ["Al", 0.8779, 0.9218, 0.7477], ["O", 0.6692, 0.8266, 0.4742], ["Ti", 0.1175, 0.806, 0.6443], ["O", 0.5766, 0.1846, 0.3522], ["O", 0.7643, 0.416, 0.2974], ["O", 0.6452, 0.7091, 0.9201], ["O", 0.4304, 0.2297, 0.5213], ["O", 0.3886, 0.039, 0.6853], ["Ti", 0.639, 0.4708, 0.3683], ["Ti", 0.6341, 0.8663, 0.8523], ["O", 0.0557, 0.0848, 0.9697], ["O", 0.134, 0.3545, 0.9942], ["O", 0.6542, 0.0279, 0.8592], ["O", 0.3405, 0.599, 0.2487], ["O", 0.3686, 0.7557, 0.5717], ["O", 0.6102, 0.1657, 0.6461], ["Ti", 0.3885, 0.7595, 0.7203], ["O", 0.5907, 0.1132, 0.1051], ["O", 0.7447, 0.7896, 0.2297], ["O", 0.215, 0.3321, 0.5871], ["O", 0.6492, 0.615, 0.415], ["O", 0.0028, 0.7674, 0.3417], ["O", 0.4971, 0.8494, 0.7796], ["Ti", 0.1157, 0.347, 0.1895], ["Ti", 0.9705, 0.7127, 0.9104], ["O", 0.2499, 0.8493, 0.7454], ["O", 0.9647, 0.3947, 0.1309], ["Ti", 0.2439, 0.8617, 0.0113], ["O", 0.842, 0.6626, 0.574], ["O", 0.1867, 0.1087, 0.7728], ["O", 0.3022, 0.3624, 0.1627], ["O", 0.0868, 0.5226, 0.4245], ["Al", 0.2877, 0.994, 0.7833], ["Ti", 0.2179, 0.0776, 0.205], ["O", 0.9364, 0.8893, 0.8886], ["Al", 0.0048, 0.4337, 0.9871], ["O", 0.9131, 0.5979, 0.2346], ["O", 0.8356, 0.0614, 0.7054], ["O", 0.1375, 0.1958, 0.152], ["O", 0.1381, 0.5139, 0.1936], ["O", 0.2674, 0.5309, 0.998], ["O", 0.9735, 0.9019, 0.1629], ["O", 0.9689, 0.0485, 0.4847], ["O", 0.082, 0.6771, 0.5794], ["O", 0.3192, 0.4284, 0.4285], ["Ti", 0.4833, 0.4896, 0.7938], ["Ti", 0.3048, 0.3741, 0.0016], ["Ti", 0.9633, 0.6172, 0.6682], ["Ti", 0.7039, 0.1564, 0.7656], ["O", 0.126, 0.7673, 0.9723], ["O", 0.8236, 0.0565, 0.027], ["Al", 0.3871, 0.7379, 0.2316], ["Ti", 0.8121, 0.4733, 0.1633], ["O", 0.3182, 0.9631, 0.9269], ["Al", 0.3355, 0.8417, 0.4472], ["O", 0.8063, 0.2805, 0.7434], ["Al", 0.1658, 0.4008, 0.455], ["O", 0.2639, 0.8133, 0.3102], ["O", 0.2944, 0.2249, 0.9518], ["O", 0.6526, 0.4863, 0.8327], ["Al", 0.6735, 0.0377, 0.0121], ["Ti", 0.952, 0.981, 0.0168], ["O", 0.1361, 0.0121, 0.3253], ["Ti", 0.1486, 0.1982, 0.9099], ["O", 0.1897, 0.9455, 0.1287], ["O", 0.7115, 0.5889, 0.127], ["O", 0.439, 0.4224, 0.6683], ["O", 0.0918, 0.2895, 0.7886], ["O", 0.1235, 0.3197, 0.339], ["O", 0.4021, 0.6212, 0.7918], ["O", 0.5355, 0.7407, 0.174], ["Ti", 0.6931, 0.6903, 0.5464], ["O", 0.1151, 0.7181, 0.1863], ["O", 0.1967, 0.1166, 0.5466], ["O", 0.5168, 0.4443, 0.274], ["Ti", 0.0563, 0.6082, 0.3005], ["Ti", 0.6619, 0.7328, 0.0848], ["Al", 0.9502, 0.3389, 0.7378], ["O", 0.6523, 0.8885, 0.0195], ["O", 0.867, 0.7411, 0.0452], ["O", 0.3669, 0.1032, 0.2255], ["Ti", 0.1115, 0.8547, 0.2693], ["O", 0.9726, 0.4704, 0.669], ["O", 0.3844, 0.9828, 0.4495], ["O", 0.7711, 0.2002, 0.4852], ["O", 0.5817, 0.9555, 0.2842], ["Ti", 0.6157, 0.2296, 0.4951]]}, "run_times": ["r²SCAN and HSE06 on the channel's crystal in our DFT code (4 atoms): 11 s on 16 vCPUs (Intel Xeon).", "melt and quench of the insulator on the channel with PET-MAD, 10 runs (291 atoms): 1,076 to 4,175 s each on 16 vCPUs (AMD EPYC, Intel Xeon).", "r²SCAN relaxation of the stack in our DFT code, 10 runs (381 atoms): 341 to 623 s each on 16 vCPUs (AMD EPYC, Intel Xeon).", "melt, quench and vibrations of the glass with PET-MAD, on its energy's gradient, 6 runs (114 atoms): 4,438 to 4,756 s each on 4 vCPUs (AMD EPYC).", "r²SCAN relaxation of the glass in our DFT code, 6 runs (114 atoms): 216 to 550 s each on 16 vCPUs (AMD EPYC, Intel Xeon).", "levels of the glass in our DFT code, once with HSE06 and twice with dielectric-dependent PBE0, 6 runs (114 atoms): 362 to 529 s each on 16 vCPUs (AMD EPYC, Intel Xeon)."]}